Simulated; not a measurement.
{"formula": "SrO", "space_group": "Fm-3m", "property": "large polarons", "method": {"name": "r²SCAN, by Fröhlich's model and Feynman's solution of it, from the band masses, the Born charges and the vibrations at Γ", "program": "dft", "known_error": "In our tests on six simple semiconductors and halides, the electrons' coupling lay within 20% of the value that follows from measurements in five (listed by Devreese, arXiv:cond-mat/0004497) and was half of it in CuCl (whose measured phonon we took from memory), and holes, edges of d or f bands and compounds of Pb, Bi or Po weren't tested."}, "notes": ["Masses are in electron masses, at the polar phonons' energy from each band edge, and α is the Fröhlich coupling. The model leaves out short-range forces, which can trap a carrier whatever its α.", "The remaining notes are on the crystal's structure and ground state.", "The gap in r²SCAN is typically 20 to 30% too narrow, by our tests."], "caution": "The crystal's structure or ground state is in some doubt; see the notes after the results.", "structure": {"cell": {"a": 5.16}, "sites": [["Sr", "4a", 0, 0, 0], ["O", "4b", 0.5, 0.5, 0.5]], "relaxed_in": "r²SCAN", "starting_structure": "a measured one from the Crystallography Open Database"}, "values": {"electron_frohlich_coupling": 2.56, "electron_polaron_binding_meV": 154, "electron_polaron_mass_m_e": 0.91, "hole_frohlich_coupling": 4.31, "hole_polaron_binding_meV": 268, "hole_polaron_mass_m_e": 4.9, "mean_longitudinal_polar_phonon_meV": 58}, "ground_state": {"method": "r²SCAN", "program": "dft", "energy_above_hull_meV_per_atom": 0, "magnetic_order": "none"}, "notes_on_the_results": {"notes": ["ε∞ is 3.52 and ε₀ is 17.0, and 1/ε∞ − 1/ε₀, as a mean over directions, is 0.226. The longitudinal polar modes that screen most lie at about 58 meV.", "Electrons, at X: the conductivity mass is 0.52, and α uses ⟨√m⟩² = 0.55. Summed over the polar modes, α is 2.56, and with a mean phonon of 58 meV the length √(ħ/2mω) is 10.9 Å. The polaron is bound by 154 meV, and its mass is 0.91.", "Holes, at Γ: the conductivity mass is 1.5, and α uses ⟨√m⟩² = 1.6, over 3 bands. Summed over the polar modes, α is 4.31, and with a mean phonon of 58 meV the length √(ħ/2mω) is 6.5 Å. The polaron is bound by 268 meV, and its mass is 4.9. The bands' mixing, which is left out, would make the polaron heavier. By direction and band, the masses run from about 0.36 to 5.2 or more, so one mass stands for them only roughly. Another valley, 0.08 eV further from the gap, is left out.", "The remaining notes are on the crystal's structure and ground state.", "Learned potentials relaxed some other structures of this formula and put them higher, and DFT didn't calculate them, so one may still be lower."]}, "run_times": {"this_property": ["r²SCAN DFPT Γ-point phonons, permittivity and Born charges with their ground state (2 atoms, 7×7×7 k-mesh, 8×8×8 k-mesh for the field's response in a reduced basis): 12 s on 4 vCPUs (Intel Xeon).", "r²SCAN single point with band energies, 5 runs (2 atoms, 7×7×7 k-mesh): from 1 s (bands at 49 k-points) to 3 s (bands at 9 k-points) on 4 vCPUs (Intel Xeon), summing to 11 s.", "Together these used 92 vCPU-seconds."]}}